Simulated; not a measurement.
{"material": "amorphous Ga₀.₇Y₀.₃O₁.₅ on GaN", "family": "amorphous insulators on GaN and silicon carbide", "design": {"channel": "GaN", "host": "Ga", "guest": "Y", "share": 0.3, "nitrogen": 0}, "what": "one periodic stack of amorphous Ga₀.₇Y₀.₃O₁.₅ and GaN(0001), with two interfaces", "formula": "Ga155Y15H18N120O84", "method": "Quenched from the melt with the learned potential PET-MAD, and partly relaxed in r²SCAN with the channel's inner planes held. The barriers use this stack's line-up, HSE06 edges for the channel, and dielectric-dependent PBE0 edges for the vibrating glass. The channel is two mirrored halves, whose backs are capped with hydrogen and face each other across a gap.", "check_against_measurements": {"summary": "Barriers for holes were compared with 18 photoemission values from three groups, mostly of simple oxides on GaN. A change of insulator within one group's values was 0.63 eV off, against 1.03 eV for predicting no change, but among the metal oxides alone it was hardly better than predicting no change. Barriers for electrons failed the same check (1.6 eV off, no better than no change), and oxynitrides, the interface's own dipole and the other properties are unchecked.", "properties": {"barrier for holes": {"bar": "missed, with an error in a change of 0.63 eV, where 0.5 was allowed and predicting no change gives 1.03", "least_change_taken_as_resolved": "0.65 eV"}}, "failed": {"barrier for electrons": "an error in a change of 1.63 eV, against a bar of 0.50 and 1.60 for predicting no change"}}, "known_limit": "Against 12 measured cases on GaN and SiC, ten of this method's conduction edges were within about 0.8 eV, as often high as low. MgO's was about 3 eV too low, and that of an oxide of Al and Ti 1.5 eV too high. So a change in the barrier for electrons between insulators was no better than predicting none.", "caveats": ["By our own rule, a cell is partly crystallised if its cations' strongest Bragg peak is over half a perfect crystal's. Glassy ones have 0.15 to 0.4 of it, and some lie between.", "The hybrid's gaps of these glasses can miss those of real films by about 2 eV either way. Silica's is 9.9 eV against a measured 8.9 (Afanas'ev and Stesmans, 2000), and MgO's barriers on GaN are 2.3 eV for holes and 0.1 for electrons, against a measured 1.2 and 2.8 (Supardan and colleagues, 2019)."], "against_photoemission": "This very pair wasn't compared. In the check's Ga₂O₃ on GaN, the insulator's conduction edge over the channel's valence edge is 0.38 eV below one group's measured value, and the barrier for holes is within 0.1 eV of one group's measured value. This design may miss by another amount.", "quench_ps": 13.8, "partly_crystallised": false, "strongest_bragg_peak_of_the_cations": 0.273, "barriers_ev": {"electrons": 0.655, "holes": 1.402}, "r2scan_gap_at_one_k_point_ev": 2.284, "largest_force_left_ev_angstrom": 0.069, "structure_from_learned_potential": {"lattice_angstrom": [[9.567, 5.524, 0.0], [-9.567, 5.524, 0.0], [0.0, 0.0, 46.927]], "sites_fractional": [["Ga", 0.9992, 0.5009, 0.5984], ["Ga", 0.1669, 0.8311, 0.5975], ["Ga", 0.0026, 0.0039, 0.5982], ["Ga", 0.1657, 0.3334, 0.5998], ["Ga", 0.3313, 0.6602, 0.5985], ["Ga", 0.329, 0.1613, 0.6001], ["Ga", 0.4981, 0.4975, 0.5976], ["Ga", 0.6691, 0.8353, 0.5962], ["Ga", 0.4973, 0.9955, 0.598], ["Ga", 0.666, 0.3374, 0.5961], ["Ga", 0.8281, 0.6644, 0.5961], ["Ga", 0.8323, 0.1692, 0.5984], ["N", 0.1673, 0.6641, 0.5843], ["N", 0.3321, 0.9982, 0.5845], ["N", 0.1677, 0.1693, 0.5848], ["N", 0.3312, 0.4954, 0.5843], ["N", 0.4976, 0.8294, 0.5843], ["N", 0.4939, 0.329, 0.5842], ["N", 0.6632, 0.6652, 0.5836], ["N", 0.8361, 0.0041, 0.5838], ["N", 0.6646, 0.1664, 0.5847], ["N", 0.8351, 0.5013, 0.5831], ["N", 0.9984, 0.8342, 0.5849], ["N", 0.0007, 0.3349, 0.5854], ["Ga", 0.1669, 0.6661, 0.5428], ["Ga", 0.3334, 0.0003, 0.5429], ["Ga", 0.1674, 0.1676, 0.5432], ["Ga", 0.3327, 0.4991, 0.5428], ["Ga", 0.4991, 0.8326, 0.5427], ["Ga", 0.4983, 0.3323, 0.5428], ["Ga", 0.6658, 0.6661, 0.5421], ["Ga", 0.8343, 0.0011, 0.5425], ["Ga", 0.6665, 0.1663, 0.5428], ["Ga", 0.8341, 0.5, 0.542], ["Ga", 0.0001, 0.834, 0.5428], ["Ga", 0.0006, 0.3336, 0.5432], ["N", 0.0, 0.5, 0.5289], ["N", 0.1667, 0.8333, 0.5289], ["N", 0.0, 0.0, 0.5289], ["N", 0.1667, 0.3333, 0.5289], ["N", 0.3333, 0.6667, 0.5289], ["N", 0.3333, 0.1667, 0.5289], ["N", 0.5, 0.5, 0.5289], ["N", 0.6667, 0.8333, 0.5289], ["N", 0.5, 0.0, 0.5289], ["N", 0.6667, 0.3333, 0.5289], ["N", 0.8333, 0.6667, 0.5289], ["N", 0.8333, 0.1667, 0.5289], ["Ga", 0.0, 0.5, 0.4872], ["Ga", 0.1667, 0.8333, 0.4872], ["Ga", 0.0, 0.0, 0.4872], ["Ga", 0.1667, 0.3333, 0.4872], ["Ga", 0.3333, 0.6667, 0.4872], ["Ga", 0.3333, 0.1667, 0.4872], ["Ga", 0.5, 0.5, 0.4872], ["Ga", 0.6667, 0.8333, 0.4872], ["Ga", 0.5, 0.0, 0.4872], ["Ga", 0.6667, 0.3333, 0.4872], ["Ga", 0.8333, 0.6667, 0.4872], ["Ga", 0.8333, 0.1667, 0.4872], ["N", 0.1667, 0.6667, 0.4736], ["N", 0.3333, 1.0, 0.4736], ["N", 0.1667, 0.1667, 0.4736], ["N", 0.3333, 0.5, 0.4736], ["N", 0.5, 0.8333, 0.4736], ["N", 0.5, 0.3333, 0.4736], ["N", 0.6667, 0.6667, 0.4736], ["N", 0.8333, 1.0, 0.4736], ["N", 0.6667, 0.1667, 0.4736], ["N", 0.8333, 0.5, 0.4736], ["N", 0.0, 0.8333, 0.4736], ["N", 1.0, 0.3333, 0.4736], ["Ga", 0.1667, 0.6667, 0.4319], ["Ga", 0.3333, 1.0, 0.4319], ["Ga", 0.1667, 0.1667, 0.4319], ["Ga", 0.3333, 0.5, 0.4319], ["Ga", 0.5, 0.8333, 0.4319], ["Ga", 0.5, 0.3333, 0.4319], ["Ga", 0.6667, 0.6667, 0.4319], ["Ga", 0.8333, 1.0, 0.4319], ["Ga", 0.6667, 0.1667, 0.4319], ["Ga", 0.8333, 0.5, 0.4319], ["Ga", 0.0, 0.8333, 0.4319], ["Ga", 1.0, 0.3333, 0.4319], ["N", 0.0, 0.5, 0.4182], ["N", 0.1667, 0.8333, 0.4182], ["N", 0.0, 0.0, 0.4182], ["N", 0.1667, 0.3333, 0.4182], ["N", 0.3333, 0.6667, 0.4182], ["N", 0.3333, 0.1667, 0.4182], ["N", 0.5, 0.5, 0.4182], ["N", 0.6667, 0.8333, 0.4182], ["N", 0.5, 0.0, 0.4182], ["N", 0.6667, 0.3333, 0.4182], ["N", 0.8333, 0.6667, 0.4182], ["N", 0.8333, 0.1667, 0.4182], ["Ga", 0.0, 0.5, 0.3765], ["Ga", 0.1667, 0.8333, 0.3765], ["Ga", 0.0, 0.0, 0.3765], ["Ga", 0.1667, 0.3333, 0.3765], ["Ga", 0.3333, 0.6667, 0.3765], ["Ga", 0.3333, 0.1667, 0.3765], ["Ga", 0.5, 0.5, 0.3765], ["Ga", 0.6667, 0.8333, 0.3765], ["Ga", 0.5, 0.0, 0.3765], ["Ga", 0.6667, 0.3333, 0.3765], ["Ga", 0.8333, 0.6667, 0.3765], ["Ga", 0.8333, 0.1667, 0.3765], ["N", 0.1667, 0.6667, 0.3629], ["N", 0.3333, 1.0, 0.3629], ["N", 0.1667, 0.1667, 0.3629], ["N", 0.3333, 0.5, 0.3629], ["N", 0.5, 0.8333, 0.3629], ["N", 0.5, 0.3333, 0.3629], ["N", 0.6667, 0.6667, 0.3629], ["N", 0.8333, 1.0, 0.3629], ["N", 0.6667, 0.1667, 0.3629], ["N", 0.8333, 0.5, 0.3629], ["N", 0.0, 0.8333, 0.3629], ["N", 1.0, 0.3333, 0.3629], ["H", 0.3333, 1.0, 0.3411], ["H", 0.1667, 0.1667, 0.3411], ["H", 0.3333, 0.5, 0.3411], ["H", 0.5, 0.8333, 0.3411], ["H", 0.6667, 0.6667, 0.3411], ["H", 0.6667, 0.1667, 0.3411], ["H", 0.8333, 0.5, 0.3411], ["H", 0.0, 0.8333, 0.3411], ["H", 1.0, 0.3333, 0.3411], ["Ga", 0.0019, 0.5007, 0.9998], ["Ga", 0.1643, 0.8284, 0.002], ["Ga", 0.9981, 0.9974, 0.0002], ["Ga", 0.1635, 0.3291, 0.9977], ["Ga", 0.3317, 0.6669, 0.9994], ["Ga", 0.3345, 0.1679, 0.9998], ["Ga", 0.5, 0.4982, 0.0067], ["Ga", 0.6678, 0.8359, 0.9971], ["Ga", 0.5001, 0.0008, 1.0], ["Ga", 0.6686, 0.3315, 0.0028], ["Ga", 0.8357, 0.6664, 0.9972], ["Ga", 0.8367, 0.1661, 0.0014], ["N", 0.168, 0.6636, 0.0151], ["N", 0.3328, 0.9998, 0.0134], ["N", 0.1642, 0.1651, 0.0135], ["N", 0.3308, 0.497, 0.0123], ["N", 0.5008, 0.8321, 0.0127], ["N", 0.5013, 0.333, 0.0151], ["N", 0.6671, 0.6682, 0.0122], ["N", 0.8322, 0.9967, 0.0136], ["N", 0.6683, 0.1638, 0.0148], ["N", 0.8356, 0.5021, 0.0136], ["N", 0.9967, 0.8319, 0.0139], ["N", 0.0023, 0.3334, 0.0137], ["Ga", 0.1668, 0.666, 0.0558], ["Ga", 0.3335, 1.0, 0.0551], ["Ga", 0.166, 0.1665, 0.0549], ["Ga", 0.3308, 0.4994, 0.0554], ["Ga", 0.5006, 0.8333, 0.0545], ["Ga", 0.4999, 0.3317, 0.0566], ["Ga", 0.6692, 0.6693, 0.0551], ["Ga", 0.8332, 0.9993, 0.0551], ["Ga", 0.6669, 0.1656, 0.0558], ["Ga", 0.8347, 0.5014, 0.055], ["Ga", 0.9993, 0.8332, 0.0552], ["Ga", 0.0006, 0.3337, 0.0551], ["N", 0.0, 0.5, 0.069], ["N", 0.1667, 0.8333, 0.069], ["N", 0.0, 0.0, 0.069], ["N", 0.1667, 0.3333, 0.069], ["N", 0.3333, 0.6667, 0.069], ["N", 0.3333, 0.1667, 0.069], ["N", 0.5, 0.5, 0.069], ["N", 0.6667, 0.8333, 0.069], ["N", 0.5, 0.0, 0.069], ["N", 0.6667, 0.3333, 0.069], ["N", 0.8333, 0.6667, 0.069], ["N", 0.8333, 0.1667, 0.069], ["Ga", 0.0, 0.5, 0.1107], ["Ga", 0.1667, 0.8333, 0.1107], ["Ga", 0.0, 0.0, 0.1107], ["Ga", 0.1667, 0.3333, 0.1107], ["Ga", 0.3333, 0.6667, 0.1107], ["Ga", 0.3333, 0.1667, 0.1107], ["Ga", 0.5, 0.5, 0.1107], ["Ga", 0.6667, 0.8333, 0.1107], ["Ga", 0.5, 0.0, 0.1107], ["Ga", 0.6667, 0.3333, 0.1107], ["Ga", 0.8333, 0.6667, 0.1107], ["Ga", 0.8333, 0.1667, 0.1107], ["N", 0.1667, 0.6667, 0.1243], ["N", 0.3333, 1.0, 0.1243], ["N", 0.1667, 0.1667, 0.1243], ["N", 0.3333, 0.5, 0.1243], ["N", 0.5, 0.8333, 0.1243], ["N", 0.5, 0.3333, 0.1243], ["N", 0.6667, 0.6667, 0.1243], ["N", 0.8333, 1.0, 0.1243], ["N", 0.6667, 0.1667, 0.1243], ["N", 0.8333, 0.5, 0.1243], ["N", 0.0, 0.8333, 0.1243], ["N", 1.0, 0.3333, 0.1243], ["Ga", 0.1667, 0.6667, 0.166], ["Ga", 0.3333, 1.0, 0.166], ["Ga", 0.1667, 0.1667, 0.166], ["Ga", 0.3333, 0.5, 0.166], ["Ga", 0.5, 0.8333, 0.166], ["Ga", 0.5, 0.3333, 0.166], ["Ga", 0.6667, 0.6667, 0.166], ["Ga", 0.8333, 1.0, 0.166], ["Ga", 0.6667, 0.1667, 0.166], ["Ga", 0.8333, 0.5, 0.166], ["Ga", 0.0, 0.8333, 0.166], ["Ga", 1.0, 0.3333, 0.166], ["N", 0.0, 0.5, 0.1797], ["N", 0.1667, 0.8333, 0.1797], ["N", 0.0, 0.0, 0.1797], ["N", 0.1667, 0.3333, 0.1797], ["N", 0.3333, 0.6667, 0.1797], ["N", 0.3333, 0.1667, 0.1797], ["N", 0.5, 0.5, 0.1797], ["N", 0.6667, 0.8333, 0.1797], ["N", 0.5, 0.0, 0.1797], ["N", 0.6667, 0.3333, 0.1797], ["N", 0.8333, 0.6667, 0.1797], ["N", 0.8333, 0.1667, 0.1797], ["Ga", 0.0, 0.5, 0.2214], ["Ga", 0.1667, 0.8333, 0.2214], ["Ga", 0.0, 0.0, 0.2214], ["Ga", 0.1667, 0.3333, 0.2214], ["Ga", 0.3333, 0.6667, 0.2214], ["Ga", 0.3333, 0.1667, 0.2214], ["Ga", 0.5, 0.5, 0.2214], ["Ga", 0.6667, 0.8333, 0.2214], ["Ga", 0.5, 0.0, 0.2214], ["Ga", 0.6667, 0.3333, 0.2214], ["Ga", 0.8333, 0.6667, 0.2214], ["Ga", 0.8333, 0.1667, 0.2214], ["N", 0.1667, 0.6667, 0.235], ["N", 0.3333, 1.0, 0.235], ["N", 0.1667, 0.1667, 0.235], ["N", 0.3333, 0.5, 0.235], ["N", 0.5, 0.8333, 0.235], ["N", 0.5, 0.3333, 0.235], ["N", 0.6667, 0.6667, 0.235], ["N", 0.8333, 1.0, 0.235], ["N", 0.6667, 0.1667, 0.235], ["N", 0.8333, 0.5, 0.235], ["N", 0.0, 0.8333, 0.235], ["N", 1.0, 0.3333, 0.235], ["H", 0.3333, 1.0, 0.2568], ["H", 0.1667, 0.1667, 0.2568], ["H", 0.3333, 0.5, 0.2568], ["H", 0.5, 0.8333, 0.2568], ["H", 0.6667, 0.6667, 0.2568], ["H", 0.6667, 0.1667, 0.2568], ["H", 0.8333, 0.5, 0.2568], ["H", 0.0, 0.8333, 0.2568], ["H", 1.0, 0.3333, 0.2568], ["O", 0.13, 0.057, 0.6919], ["Ga", 0.7916, 0.7037, 0.8886], ["Ga", 0.8595, 0.2266, 0.8345], ["O", 0.1616, 0.2597, 0.7571], ["O", 0.4086, 0.5002, 0.8561], ["O", 0.4208, 0.3892, 0.7959], ["O", 0.6825, 0.6483, 0.6855], ["O", 0.8608, 0.7135, 0.8527], ["O", 0.3866, 0.7998, 0.7502], ["O", 0.8385, 0.1627, 0.9614], ["O", 0.8032, 0.0413, 0.8517], ["O", 0.4334, 0.0336, 0.8845], ["O", 0.4942, 0.0736, 0.7833], ["O", 0.153, 0.5338, 0.7123], ["O", 0.3461, 0.2456, 0.8696], ["O", 0.6868, 0.935, 0.7864], ["Y", 0.6689, 0.1738, 0.8823], ["O", 0.019, 0.222, 0.697], ["O", 0.6753, 0.857, 0.9576], ["Ga", 0.9779, 0.6616, 0.6503], ["Y", 0.0027, 0.343, 0.9277], ["O", 0.3421, 0.6356, 0.6374], ["O", 0.4767, 0.4391, 0.7315], ["Ga", 0.5089, 0.4244, 0.8749], ["O", 0.7888, 0.3139, 0.9184], ["Ga", 0.8734, 0.5447, 0.7882], ["Ga", 0.2869, 0.7194, 0.7165], ["O", 0.6527, 0.0268, 0.7341], ["O", 0.286, 0.5888, 0.826], ["O", 0.9967, 0.5819, 0.8188], ["O", 0.9882, 0.7733, 0.6805], ["Ga", 0.3122, 0.8423, 0.8826], ["O", 0.6271, 0.7385, 0.7422], ["Ga", 0.5691, 0.8576, 0.7534], ["O", 0.9746, 0.5821, 0.7549], ["O", 0.8159, 0.6766, 0.7961], ["Ga", 0.4371, 0.2855, 0.7052], ["Ga", 0.3518, 0.4846, 0.6589], ["O", 0.4207, 0.6192, 0.69], ["O", 0.3231, 0.3281, 0.6818], ["Ga", 0.8414, 0.0184, 0.6506], ["O", 0.8886, 0.3007, 0.7389], ["O", 0.9157, 0.2149, 0.7989], ["O", 0.4762, 0.8762, 0.8323], ["Ga", 0.66, 0.9214, 0.8255], ["O", 0.9964, 0.0013, 0.9592], ["Y", 0.8367, 0.853, 0.7662], ["O", 0.6233, 0.4505, 0.8426], ["Ga", 0.7057, 0.6314, 0.8289], ["O", 0.4922, 0.9823, 0.6373], ["Y", 0.4871, 0.8412, 0.932], ["O", 0.6793, 0.035, 0.916], ["Ga", 0.3674, 0.1435, 0.8998], ["O", 0.0193, 0.4962, 0.9612], ["O", 0.9074, 0.6403, 0.9049], ["O", 0.505, 0.5024, 0.6375], ["O", 0.8499, 0.8751, 0.9046], ["Ga", 0.6566, 0.5057, 0.6569], ["O", 0.7293, 0.3706, 0.79], ["Ga", 0.1792, 0.1787, 0.6591], ["O", 0.6132, 0.2495, 0.7383], ["O", 0.6609, 0.3133, 0.9644], ["Ga", 0.9285, 0.0252, 0.8782], ["O", 0.9927, 0.5092, 0.6384], ["Ga", 0.1725, 0.1619, 0.9462], ["Ga", 0.6816, 0.1705, 0.947], ["O", 0.2576, 0.8227, 0.92], ["O", 0.621, 0.568, 0.9003], ["O", 0.691, 0.8605, 0.6349], ["Ga", 0.0503, 0.1671, 0.7892], ["Y", 0.059, 0.8412, 0.8251], ["O", 0.4249, 0.1167, 0.6916], ["Ga", 0.0534, 0.4622, 0.7462], ["O", 0.2945, 0.1265, 0.6387], ["O", 0.112, 0.545, 0.9073], ["O", 0.1619, 0.4959, 0.777], ["O", 0.6608, 0.3563, 0.6345], ["Ga", 0.172, 0.6244, 0.8017], ["O", 0.9039, 0.5132, 0.6982], ["Ga", 0.2166, 0.1442, 0.8428], ["Y", 0.5995, 0.1787, 0.6608], ["Y", 0.7279, 0.1825, 0.772], ["O", 0.8256, 0.6628, 0.9586], ["O", 0.796, 0.9498, 0.6878], ["O", 0.8917, 0.7725, 0.7299], ["Y", 0.5038, 0.8082, 0.6611], ["O", 0.428, 0.7626, 0.8857], ["Y", 0.9988, 0.5647, 0.8709], ["Ga", 0.9909, 0.6836, 0.72], ["O", 0.832, 0.1728, 0.6384], ["Ga", 0.3153, 0.4366, 0.8209], ["O", 0.6188, 0.3772, 0.6874], ["O", 0.9234, 0.0481, 0.7413], ["Ga", 0.4364, 0.684, 0.8522], ["O", 0.7736, 0.2238, 0.6896], ["O", 0.6201, 0.7392, 0.8353], ["O", 0.3381, 0.2037, 0.9624], ["Ga", 0.354, 0.3273, 0.7595], ["O", 0.5487, 0.3005, 0.9014], ["O", 0.0104, 0.9852, 0.7959], ["Y", 0.7228, 0.472, 0.9312], ["O", 0.1805, 0.8126, 0.719], ["O", 0.1475, 0.3083, 0.9579], ["O", 0.3291, 0.6747, 0.9602], ["Ga", 0.7506, 0.3545, 0.7136], ["Ga", 0.8258, 0.004, 0.9369], ["O", 0.215, 0.8073, 0.7979], ["O", 0.1752, 0.3413, 0.641], ["Ga", 0.5479, 0.6069, 0.7137], ["Ga", 0.3834, 0.9454, 0.8103], ["O", 0.1641, 0.7773, 0.8589], ["Y", 0.4279, 0.0311, 0.7349], ["O", 0.0564, 0.0021, 0.8576], ["O", 0.908, 0.3343, 0.8658], ["O", 0.3266, 0.1719, 0.7385], ["Y", 0.5375, 0.2669, 0.8131], ["O", 0.1472, 0.8041, 0.6361], ["O", 0.3979, 0.8664, 0.6921], ["O", 0.0078, 0.0385, 0.6378], ["O", 0.3081, 0.0629, 0.824], ["O", 0.5185, 0.0159, 0.9609], ["Ga", 0.8335, 0.1156, 0.7148], ["Ga", 0.1658, 0.6557, 0.9422], ["Y", 0.0309, 0.8377, 0.9323], ["Y", 0.2315, 0.9364, 0.6747], ["O", 0.1246, 0.7815, 0.9649], ["O", 0.9665, 0.1382, 0.91], ["O", 0.1652, 0.256, 0.8224], ["O", 0.193, 0.0635, 0.9159], ["Ga", 0.1, 0.1468, 0.7223], ["Ga", 0.8497, 0.8119, 0.6936], ["O", 0.6686, 0.1773, 0.8332], ["Y", 0.9977, 0.3836, 0.6754], ["O", 0.8146, 0.6428, 0.6356]]}, "structure_after_r2scan": {"lattice_angstrom": [[9.567, 5.524, 0.0], [-9.567, 5.524, 0.0], [0.0, 0.0, 46.927]], "sites_fractional": [["Ga", 0.9994, 0.5013, 0.5988], ["Ga", 0.1673, 0.8319, 0.5976], ["Ga", 0.0027, 0.0053, 0.598], ["Ga", 0.1663, 0.3343, 0.5996], ["Ga", 0.3313, 0.6609, 0.5984], ["Ga", 0.3287, 0.1621, 0.6], ["Ga", 0.4989, 0.4985, 0.5974], ["Ga", 0.6693, 0.8356, 0.5962], ["Ga", 0.497, 0.9967, 0.5981], ["Ga", 0.666, 0.3381, 0.596], ["Ga", 0.8297, 0.6655, 0.5961], ["Ga", 0.8312, 0.1692, 0.5982], ["N", 0.1672, 0.6645, 0.5843], ["N", 0.332, 0.999, 0.5844], ["N", 0.1677, 0.1702, 0.5846], ["N", 0.3317, 0.4964, 0.5842], ["N", 0.4978, 0.8303, 0.5844], ["N", 0.4939, 0.3299, 0.5842], ["N", 0.6644, 0.666, 0.5836], ["N", 0.8358, 0.0045, 0.5837], ["N", 0.6641, 0.1671, 0.5845], ["N", 0.8358, 0.5019, 0.5831], ["N", 0.9992, 0.8355, 0.5849], ["N", 0.0006, 0.3353, 0.5855], ["Ga", 0.1668, 0.6661, 0.5429], ["Ga", 0.3334, 0.0005, 0.5429], ["Ga", 0.1675, 0.1678, 0.5431], ["Ga", 0.3328, 0.4992, 0.5428], ["Ga", 0.4991, 0.8328, 0.5428], ["Ga", 0.4981, 0.3323, 0.5428], ["Ga", 0.6661, 0.6663, 0.5422], ["Ga", 0.8343, 0.0011, 0.5425], ["Ga", 0.6663, 0.1664, 0.5428], ["Ga", 0.8343, 0.5002, 0.5421], ["Ga", 0.0002, 0.8342, 0.5429], ["Ga", 0.0006, 0.3338, 0.5433], ["N", 0.0, 0.5, 0.5289], ["N", 0.1667, 0.8333, 0.5289], ["N", 0.0, 0.0, 0.5289], ["N", 0.1667, 0.3333, 0.5289], ["N", 0.3333, 0.6667, 0.5289], ["N", 0.3333, 0.1667, 0.5289], ["N", 0.5, 0.5, 0.5289], ["N", 0.6667, 0.8333, 0.5289], ["N", 0.5, 0.0, 0.5289], ["N", 0.6667, 0.3333, 0.5289], ["N", 0.8333, 0.6667, 0.5289], ["N", 0.8333, 0.1667, 0.5289], ["Ga", 0.0, 0.5, 0.4872], ["Ga", 0.1667, 0.8333, 0.4872], ["Ga", 0.0, 0.0, 0.4872], ["Ga", 0.1667, 0.3333, 0.4872], ["Ga", 0.3333, 0.6667, 0.4872], ["Ga", 0.3333, 0.1667, 0.4872], ["Ga", 0.5, 0.5, 0.4872], ["Ga", 0.6667, 0.8333, 0.4872], ["Ga", 0.5, 0.0, 0.4872], ["Ga", 0.6667, 0.3333, 0.4872], ["Ga", 0.8333, 0.6667, 0.4872], ["Ga", 0.8333, 0.1667, 0.4872], ["N", 0.1667, 0.6667, 0.4736], ["N", 0.3333, 1.0, 0.4736], ["N", 0.1667, 0.1667, 0.4736], ["N", 0.3333, 0.5, 0.4736], ["N", 0.5, 0.8333, 0.4736], ["N", 0.5, 0.3333, 0.4736], ["N", 0.6667, 0.6667, 0.4736], ["N", 0.8333, 1.0, 0.4736], ["N", 0.6667, 0.1667, 0.4736], ["N", 0.8333, 0.5, 0.4736], ["N", 0.0, 0.8333, 0.4736], ["N", 1.0, 0.3333, 0.4736], ["Ga", 0.1667, 0.6667, 0.4319], ["Ga", 0.3333, 1.0, 0.4319], ["Ga", 0.1667, 0.1667, 0.4319], ["Ga", 0.3333, 0.5, 0.4319], ["Ga", 0.5, 0.8333, 0.4319], ["Ga", 0.5, 0.3333, 0.4319], ["Ga", 0.6667, 0.6667, 0.4319], ["Ga", 0.8333, 1.0, 0.4319], ["Ga", 0.6667, 0.1667, 0.4319], ["Ga", 0.8333, 0.5, 0.4319], ["Ga", 0.0, 0.8333, 0.4319], ["Ga", 1.0, 0.3333, 0.4319], ["N", 0.0, 0.5, 0.4182], ["N", 0.1667, 0.8333, 0.4182], ["N", 0.0, 0.0, 0.4182], ["N", 0.1667, 0.3333, 0.4182], ["N", 0.3333, 0.6667, 0.4182], ["N", 0.3333, 0.1667, 0.4182], ["N", 0.5, 0.5, 0.4182], ["N", 0.6667, 0.8333, 0.4182], ["N", 0.5, 0.0, 0.4182], ["N", 0.6667, 0.3333, 0.4182], ["N", 0.8333, 0.6667, 0.4182], ["N", 0.8333, 0.1667, 0.4182], ["Ga", 0.0, 0.5, 0.3765], ["Ga", 0.1667, 0.8333, 0.3765], ["Ga", 0.0, 0.0, 0.3765], ["Ga", 0.1667, 0.3333, 0.3765], ["Ga", 0.3333, 0.6667, 0.3765], ["Ga", 0.3333, 0.1667, 0.3765], ["Ga", 0.5, 0.5, 0.3765], ["Ga", 0.6667, 0.8333, 0.3765], ["Ga", 0.5, 0.0, 0.3765], ["Ga", 0.6667, 0.3333, 0.3765], ["Ga", 0.8333, 0.6667, 0.3765], ["Ga", 0.8333, 0.1667, 0.3765], ["N", 0.1667, 0.6667, 0.3629], ["N", 0.3333, 1.0, 0.3629], ["N", 0.1667, 0.1667, 0.3629], ["N", 0.3333, 0.5, 0.3629], ["N", 0.5, 0.8333, 0.3629], ["N", 0.5, 0.3333, 0.3629], ["N", 0.6667, 0.6667, 0.3629], ["N", 0.8333, 1.0, 0.3629], ["N", 0.6667, 0.1667, 0.3629], ["N", 0.8333, 0.5, 0.3629], ["N", 0.0, 0.8333, 0.3629], ["N", 1.0, 0.3333, 0.3629], ["H", 0.3333, 1.0, 0.3411], ["H", 0.1667, 0.1667, 0.3411], ["H", 0.3333, 0.5, 0.3411], ["H", 0.5, 0.8333, 0.3411], ["H", 0.6667, 0.6667, 0.3411], ["H", 0.6667, 0.1667, 0.3411], ["H", 0.8333, 0.5, 0.3411], ["H", 0.0, 0.8333, 0.3411], ["H", 1.0, 0.3333, 0.3411], ["Ga", 0.0033, 0.5017, 0.9996], ["Ga", 0.1648, 0.8292, 0.0016], ["Ga", 0.9992, 0.9987, 0.0001], ["Ga", 0.1641, 0.3302, 0.9975], ["Ga", 0.3332, 0.6686, 0.9993], ["Ga", 0.3356, 0.1695, 0.9996], ["Ga", 0.5003, 0.499, 0.0065], ["Ga", 0.669, 0.8376, 0.9969], ["Ga", 0.5012, 0.0023, 0.9997], ["Ga", 0.6699, 0.3331, 0.0023], ["Ga", 0.8362, 0.6671, 0.9972], ["Ga", 0.8371, 0.1671, 0.0011], ["N", 0.1691, 0.6651, 0.0149], ["N", 0.3335, 0.0008, 0.0131], ["N", 0.1654, 0.1664, 0.0135], ["N", 0.3312, 0.4981, 0.0123], ["N", 0.5022, 0.8338, 0.0127], ["N", 0.5025, 0.334, 0.015], ["N", 0.6678, 0.6695, 0.0122], ["N", 0.8334, 0.9983, 0.0134], ["N", 0.6693, 0.1654, 0.0146], ["N", 0.8369, 0.5031, 0.0135], ["N", 0.9977, 0.833, 0.0138], ["N", 0.0029, 0.3341, 0.0136], ["Ga", 0.1668, 0.6661, 0.0556], ["Ga", 0.3335, 0.0001, 0.0549], ["Ga", 0.166, 0.1667, 0.0548], ["Ga", 0.3306, 0.4995, 0.0553], ["Ga", 0.5007, 0.8336, 0.0545], ["Ga", 0.5001, 0.3319, 0.0564], ["Ga", 0.6693, 0.6696, 0.055], ["Ga", 0.8333, 0.9996, 0.055], ["Ga", 0.667, 0.1659, 0.0557], ["Ga", 0.8349, 0.5015, 0.0549], ["Ga", 0.9994, 0.8334, 0.0551], ["Ga", 0.0006, 0.3338, 0.055], ["N", 0.0, 0.5, 0.069], ["N", 0.1667, 0.8333, 0.069], ["N", 0.0, 0.0, 0.069], ["N", 0.1667, 0.3333, 0.069], ["N", 0.3333, 0.6667, 0.069], ["N", 0.3333, 0.1667, 0.069], ["N", 0.5, 0.5, 0.069], ["N", 0.6667, 0.8333, 0.069], ["N", 0.5, 0.0, 0.069], ["N", 0.6667, 0.3333, 0.069], ["N", 0.8333, 0.6667, 0.069], ["N", 0.8333, 0.1667, 0.069], ["Ga", 0.0, 0.5, 0.1107], ["Ga", 0.1667, 0.8333, 0.1107], ["Ga", 0.0, 0.0, 0.1107], ["Ga", 0.1667, 0.3333, 0.1107], ["Ga", 0.3333, 0.6667, 0.1107], ["Ga", 0.3333, 0.1667, 0.1107], ["Ga", 0.5, 0.5, 0.1107], ["Ga", 0.6667, 0.8333, 0.1107], ["Ga", 0.5, 0.0, 0.1107], ["Ga", 0.6667, 0.3333, 0.1107], ["Ga", 0.8333, 0.6667, 0.1107], ["Ga", 0.8333, 0.1667, 0.1107], ["N", 0.1667, 0.6667, 0.1243], ["N", 0.3333, 1.0, 0.1243], ["N", 0.1667, 0.1667, 0.1243], ["N", 0.3333, 0.5, 0.1243], ["N", 0.5, 0.8333, 0.1243], ["N", 0.5, 0.3333, 0.1243], ["N", 0.6667, 0.6667, 0.1243], ["N", 0.8333, 1.0, 0.1243], ["N", 0.6667, 0.1667, 0.1243], ["N", 0.8333, 0.5, 0.1243], ["N", 0.0, 0.8333, 0.1243], ["N", 1.0, 0.3333, 0.1243], ["Ga", 0.1667, 0.6667, 0.166], ["Ga", 0.3333, 1.0, 0.166], ["Ga", 0.1667, 0.1667, 0.166], ["Ga", 0.3333, 0.5, 0.166], ["Ga", 0.5, 0.8333, 0.166], ["Ga", 0.5, 0.3333, 0.166], ["Ga", 0.6667, 0.6667, 0.166], ["Ga", 0.8333, 1.0, 0.166], ["Ga", 0.6667, 0.1667, 0.166], ["Ga", 0.8333, 0.5, 0.166], ["Ga", 0.0, 0.8333, 0.166], ["Ga", 1.0, 0.3333, 0.166], ["N", 0.0, 0.5, 0.1797], ["N", 0.1667, 0.8333, 0.1797], ["N", 0.0, 0.0, 0.1797], ["N", 0.1667, 0.3333, 0.1797], ["N", 0.3333, 0.6667, 0.1797], ["N", 0.3333, 0.1667, 0.1797], ["N", 0.5, 0.5, 0.1797], ["N", 0.6667, 0.8333, 0.1797], ["N", 0.5, 0.0, 0.1797], ["N", 0.6667, 0.3333, 0.1797], ["N", 0.8333, 0.6667, 0.1797], ["N", 0.8333, 0.1667, 0.1797], ["Ga", 0.0, 0.5, 0.2214], ["Ga", 0.1667, 0.8333, 0.2214], ["Ga", 0.0, 0.0, 0.2214], ["Ga", 0.1667, 0.3333, 0.2214], ["Ga", 0.3333, 0.6667, 0.2214], ["Ga", 0.3333, 0.1667, 0.2214], ["Ga", 0.5, 0.5, 0.2214], ["Ga", 0.6667, 0.8333, 0.2214], ["Ga", 0.5, 0.0, 0.2214], ["Ga", 0.6667, 0.3333, 0.2214], ["Ga", 0.8333, 0.6667, 0.2214], ["Ga", 0.8333, 0.1667, 0.2214], ["N", 0.1667, 0.6667, 0.235], ["N", 0.3333, 1.0, 0.235], ["N", 0.1667, 0.1667, 0.235], ["N", 0.3333, 0.5, 0.235], ["N", 0.5, 0.8333, 0.235], ["N", 0.5, 0.3333, 0.235], ["N", 0.6667, 0.6667, 0.235], ["N", 0.8333, 1.0, 0.235], ["N", 0.6667, 0.1667, 0.235], ["N", 0.8333, 0.5, 0.235], ["N", 0.0, 0.8333, 0.235], ["N", 1.0, 0.3333, 0.235], ["H", 0.3333, 1.0, 0.2568], ["H", 0.1667, 0.1667, 0.2568], ["H", 0.3333, 0.5, 0.2568], ["H", 0.5, 0.8333, 0.2568], ["H", 0.6667, 0.6667, 0.2568], ["H", 0.6667, 0.1667, 0.2568], ["H", 0.8333, 0.5, 0.2568], ["H", 0.0, 0.8333, 0.2568], ["H", 1.0, 0.3333, 0.2568], ["O", 0.1315, 0.0603, 0.6915], ["Ga", 0.7936, 0.71, 0.8882], ["Ga", 0.8642, 0.2367, 0.8342], ["O", 0.1658, 0.2716, 0.7569], ["O", 0.4144, 0.5102, 0.8551], ["O", 0.4247, 0.3984, 0.7952], ["O", 0.6891, 0.6553, 0.6854], ["O", 0.8652, 0.7221, 0.8525], ["O", 0.393, 0.8121, 0.7503], ["O", 0.8392, 0.165, 0.9611], ["O", 0.8077, 0.0512, 0.8516], ["O", 0.4361, 0.0419, 0.8835], ["O", 0.4991, 0.0849, 0.7831], ["O", 0.1596, 0.5446, 0.7126], ["O", 0.3428, 0.2558, 0.8711], ["O", 0.6936, 0.9453, 0.7861], ["Y", 0.6709, 0.1787, 0.8816], ["O", 0.0277, 0.2298, 0.697], ["O", 0.6781, 0.8597, 0.9574], ["Ga", 0.9809, 0.6645, 0.6508], ["Y", 0.0058, 0.3488, 0.9273], ["O", 0.3426, 0.6375, 0.6373], ["O", 0.4828, 0.4474, 0.7311], ["Ga", 0.5106, 0.4316, 0.8743], ["O", 0.7912, 0.3164, 0.918], ["Ga", 0.88, 0.5548, 0.788], ["Ga", 0.292, 0.7303, 0.717], ["O", 0.66, 0.0363, 0.7337], ["O", 0.2916, 0.6001, 0.8256], ["O", 0.0032, 0.5928, 0.8186], ["O", 0.9938, 0.7811, 0.6803], ["Ga", 0.3169, 0.8504, 0.8824], ["O", 0.6317, 0.7476, 0.7419], ["Ga", 0.5753, 0.8678, 0.7532], ["O", 0.9816, 0.5922, 0.7549], ["O", 0.8233, 0.6872, 0.7959], ["Ga", 0.4424, 0.2931, 0.7046], ["Ga", 0.3556, 0.4883, 0.6586], ["O", 0.4254, 0.6229, 0.6895], ["O", 0.3265, 0.3321, 0.6813], ["Ga", 0.8401, 0.0198, 0.6503], ["O", 0.8957, 0.3104, 0.7388], ["O", 0.9201, 0.224, 0.7987], ["O", 0.4831, 0.8865, 0.8318], ["Ga", 0.6667, 0.9321, 0.825], ["O", 0.9989, 0.0037, 0.9592], ["Y", 0.842, 0.8617, 0.766], ["O", 0.6268, 0.4595, 0.8421], ["Ga", 0.7111, 0.6408, 0.8285], ["O", 0.4917, 0.986, 0.6373], ["Y", 0.489, 0.843, 0.9315], ["O", 0.6798, 0.0377, 0.9156], ["Ga", 0.3704, 0.1505, 0.8995], ["O", 0.0232, 0.5, 0.9611], ["O", 0.9095, 0.6469, 0.9045], ["O", 0.5083, 0.5061, 0.6372], ["O", 0.8517, 0.8817, 0.9043], ["Ga", 0.6603, 0.5106, 0.6567], ["O", 0.7361, 0.3809, 0.7895], ["Ga", 0.1786, 0.182, 0.6591], ["O", 0.6178, 0.2579, 0.738], ["O", 0.663, 0.3169, 0.9639], ["Ga", 0.9325, 0.0328, 0.8779], ["O", 0.9945, 0.5109, 0.6388], ["Ga", 0.1738, 0.1648, 0.9459], ["Ga", 0.6826, 0.173, 0.9465], ["O", 0.2675, 0.8292, 0.9202], ["O", 0.6235, 0.5738, 0.8999], ["O", 0.6904, 0.8601, 0.635], ["Ga", 0.0546, 0.1761, 0.7888], ["Y", 0.0634, 0.8517, 0.8248], ["O", 0.4307, 0.1242, 0.6914], ["Ga", 0.0596, 0.4712, 0.7465], ["O", 0.2919, 0.1274, 0.6384], ["O", 0.1135, 0.5519, 0.9072], ["O", 0.1705, 0.5091, 0.7769], ["O", 0.6604, 0.3576, 0.6343], ["Ga", 0.1791, 0.6376, 0.8015], ["O", 0.9104, 0.5228, 0.6982], ["Ga", 0.2217, 0.1559, 0.8428], ["Y", 0.6072, 0.1828, 0.6608], ["Y", 0.7333, 0.1919, 0.7715], ["O", 0.8269, 0.6637, 0.9585], ["O", 0.801, 0.9567, 0.6878], ["O", 0.8952, 0.7794, 0.7298], ["Y", 0.5033, 0.8112, 0.6607], ["O", 0.4318, 0.7691, 0.8852], ["Y", 0.0037, 0.5738, 0.8703], ["Ga", 0.9965, 0.6932, 0.7199], ["O", 0.8232, 0.1693, 0.638], ["Ga", 0.319, 0.4471, 0.82], ["O", 0.6248, 0.3842, 0.6872], ["O", 0.9315, 0.0569, 0.7413], ["Ga", 0.4429, 0.6946, 0.8513], ["O", 0.7827, 0.2338, 0.6896], ["O", 0.6276, 0.7502, 0.8348], ["O", 0.3398, 0.2094, 0.9624], ["Ga", 0.3573, 0.3382, 0.7588], ["O", 0.5537, 0.3067, 0.9004], ["O", 0.0171, 0.995, 0.7955], ["Y", 0.7259, 0.4753, 0.9304], ["O", 0.1859, 0.8233, 0.7192], ["O", 0.1481, 0.3105, 0.9578], ["O", 0.3323, 0.678, 0.9602], ["Ga", 0.7561, 0.3629, 0.7133], ["Ga", 0.8261, 0.0077, 0.9364], ["O", 0.2217, 0.8206, 0.7982], ["O", 0.1777, 0.3443, 0.6406], ["Ga", 0.5548, 0.6159, 0.7134], ["Ga", 0.3901, 0.9584, 0.8106], ["O", 0.1682, 0.7873, 0.8591], ["Y", 0.4315, 0.0404, 0.735], ["O", 0.0608, 0.0118, 0.8571], ["O", 0.9113, 0.3444, 0.8654], ["O", 0.3248, 0.1802, 0.7375], ["Y", 0.5438, 0.2788, 0.812], ["O", 0.1504, 0.8054, 0.6362], ["O", 0.4018, 0.8728, 0.6918], ["O", 0.007, 0.0428, 0.6374], ["O", 0.3171, 0.0781, 0.8242], ["O", 0.521, 0.018, 0.9608], ["Ga", 0.8418, 0.1236, 0.7147], ["Ga", 0.1699, 0.6611, 0.9419], ["Y", 0.0307, 0.8415, 0.9323], ["Y", 0.2374, 0.9441, 0.674], ["O", 0.1261, 0.7847, 0.9644], ["O", 0.9697, 0.1438, 0.91], ["O", 0.17, 0.2663, 0.8221], ["O", 0.196, 0.0657, 0.9161], ["Ga", 0.1094, 0.154, 0.7224], ["Ga", 0.8556, 0.8197, 0.6935], ["O", 0.6733, 0.1871, 0.8328], ["Y", 0.0079, 0.3951, 0.6766], ["O", 0.8183, 0.6451, 0.6355]]}, "definitions": "The barrier for holes is the channel's valence edge less the insulator's, and that for electrons is the insulator's conduction edge less the channel's. By our own rule, the glass's valence edge passes over one filled level for every 20 anions, which in oxides usually puts it 0.2 to 0.7 eV under the highest, and with nitrogen can put it further. Its conduction edge passes over up to as many empty levels that are spread over fewer than ten atoms.", "run_times": ["r²SCAN and HSE06 on the channel's crystal (4 atoms): 11 s on 16 vCPUs (Intel Xeon).", "melt, quench and vibrations of the glass with PET-MAD, 6 runs (115 atoms): 2,493 to 2,581 s each on 4 vCPUs (AMD EPYC).", "r²SCAN relaxation of the glass in the DFT code, 6 runs (115 atoms): 159 to 598 s each on 16 vCPUs (AMD EPYC, Intel Xeon).", "levels of the glass in the DFT code, once with HSE06 and twice with dielectric-dependent PBE0, 6 runs (115 atoms): 374 to 650 s each on 16 vCPUs (AMD EPYC).", "melt and quench of the insulator on the channel with PET-MAD, 10 runs (302 atoms): 751 to 1,780 s each on 16 vCPUs (AMD EPYC, Intel Xeon).", "r²SCAN relaxation of the stack in the DFT code, 10 runs (392 atoms): 358 to 1,134 s each on 16 vCPUs (AMD EPYC, Intel Xeon)."]}